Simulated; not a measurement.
{"material": "amorphous Ta₀.₉Hf₀.₁O₂.₄₅ on monolayer MoS₂", "family": "amorphous insulators on monolayer channels", "design": {"channel": "MoS2", "host": "Ta", "guest": "Hf", "share": 0.1, "nitrogen": 0}, "what": "one periodic stack of amorphous Ta₀.₉Hf₀.₁O₂.₄₅ and monolayer MoS₂, with two interfaces", "formula": "Hf3Mo12Ta28H8O80S24", "method": "A stack is periodic, with one perfect trigonal prismatic sheet of 12 formula units between the two faces of a film of the insulator. The film was melted and quenched alone by the learned potential PET-MAD, with every mass set to 25 u, and four hydrogens on each face, which extra anions balance (two H₂O in an oxide). Restraints kept it within 21 Å, the anions apart, and each hydrogen on an anion near its face. That potential, with D3's dispersion, laid the sheet on the film and set the stack's height. Then r²SCAN+rVV10 relaxed its atoms for up to about eight steps at Γ, and r²SCAN at one other k-point lined up the sheet and the film's middle by the potentials at their atoms. The insulator's edges are medians over 6 cells of the glass alone, which PET-MAD quenched and r²SCAN relaxed. They are from PBE0 with 1/ε∞ of exact exchange, in one snapshot of PET-MAD's zero-point and 300 K vibrations. The sheet is cut from the 2H crystal, as r²SCAN+rVV10 relaxes that. Its edges are the free sheet's in HSE06, each moved as spin–orbit coupling moves r²SCAN's. The code is our DFT code, but for the crystal, the spin–orbit shifts and the glass's ε∞, which are VASP's.", "check_against_measurements": {"summary": "This method failed its check, against 20 barriers for holes by photoemission on MoS₂ and WS₂ of one or more layers. A change of insulator was 1.31 eV off (root mean square), where 0.5 was allowed and predicting no change gives 1.28. The values were 1.0 eV off, and the worst, one each of TiO₂ and ZnO, 2.5 eV. Three changes of channel on silica were 0.95 eV off, against 0.57. Six conduction edges by internal photoemission were from 0.4 eV too low to 1.4 eV too high. These figures are from before hydrogen was tethered to the anions in the melt. The channel's gap, which the barrier for electrons subtracts, is unchecked, as are the density, the permittivity and the bonds.", "properties": {}}, "caveats": ["The barriers rest on the dipoles of the film's faces, which the potential and the assumed amount of hydrogen set, and the standard errors leave that out. The potential feels no long-range field, and nothing keeps a film unpolarised. So a stack's barriers are for the film's middle, between faces whose own can differ by 2 eV. An insulator that is grown on a sheet may meet it quite differently, and its screening of the sheet's gap isn't included.", "A stack has a gap if r²SCAN gives it over 0.3 eV at its one k-point. The others are averaged in, and the mean is unsound if they are the majority.", "By our own rule, a cell is partly crystallised if its cations' strongest Bragg peak is over half a perfect crystal's. Glassy ones have 0.15 to 0.4 of it, and some lie between.", "The hybrid's gaps of these glasses can miss those of real films by about 2 eV either way. Silica's is 9.9 eV against a measured 8.9 (Afanas'ev and Stesmans, 2000).", "The quick quench leaves defects in some films, such as molecules of water, or silicon with under four anions."], "this_stack": {"electron_barrier_ev": 1.233, "hole_barrier_ev": 2.299, "r2scan_gap_at_one_k_point_ev": 2.131}, "mean_of_all_stacks": {"electron_barrier_ev": 1.193, "hole_barrier_ev": 2.344, "percent_with_a_gap": 100.0}, "partly_crystallised": false, "strongest_bragg_peak_of_the_cations": 0.274, "closest_pair_across_without_hydrogen": {"atoms": "S–O", "angstrom": 2.96}, "hydrogens_on_no_anion": 0, "oxygens_with_two_or_more_hydrogens": 1, "quench_ps": 14.1, "structure_from_learned_potential": {"lattice_angstrom": [[11.0, 0.0, 0.0], [-5.5, 9.526, 0.0], [0.0, 0.0, 26.177]], "sites_fractional": [["Mo", 0.1569, 0.669, 0.0546], ["S", 0.8247, 0.3352, 0.995], ["S", 0.8238, 0.336, 0.1136], ["Mo", 0.3213, 0.0001, 0.0552], ["S", 0.9915, 0.6698, 0.9949], ["S", 0.99, 0.6692, 0.114], ["Mo", 0.157, 0.1685, 0.0548], ["S", 0.8259, 0.8376, 0.9945], ["S", 0.8232, 0.8354, 0.1132], ["Mo", 0.3239, 0.5029, 0.0541], ["S", 0.9916, 0.1697, 0.9954], ["S", 0.9904, 0.1688, 0.1141], ["Mo", 0.4904, 0.8365, 0.0535], ["S", 0.1564, 0.5024, 0.9952], ["S", 0.158, 0.503, 0.1141], ["Mo", 0.4896, 0.3361, 0.0543], ["S", 0.1571, 0.0024, 0.9955], ["S", 0.1559, 0.0017, 0.1144], ["Mo", 0.6575, 0.6701, 0.053], ["S", 0.3229, 0.3348, 0.995], ["S", 0.3242, 0.3367, 0.114], ["Mo", 0.8244, 0.0027, 0.0542], ["S", 0.4898, 0.6696, 0.9938], ["S", 0.4922, 0.6718, 0.1121], ["Mo", 0.6581, 0.1684, 0.0546], ["S", 0.3222, 0.8356, 0.9951], ["S", 0.3241, 0.8348, 0.1139], ["Mo", 0.8246, 0.5027, 0.0539], ["S", 0.4887, 0.1672, 0.9971], ["S", 0.4905, 0.1694, 0.1139], ["Mo", 0.9908, 0.8358, 0.0544], ["S", 0.6571, 0.5015, 0.9942], ["S", 0.6567, 0.5035, 0.112], ["Mo", 0.9911, 0.3356, 0.0547], ["S", 0.6583, 0.0033, 0.9947], ["S", 0.657, 0.0014, 0.1136], ["Hf", 0.3673, 0.5979, 0.7466], ["Ta", 0.3298, 0.0094, 0.3067], ["O", 0.4483, 0.5829, 0.215], ["Ta", 0.7613, 0.8775, 0.7437], ["O", 0.9144, 0.8779, 0.5018], ["O", 0.6993, 0.3239, 0.2999], ["O", 0.7172, 0.7864, 0.5741], ["O", 0.8314, 0.3231, 0.8103], ["O", 0.7726, 0.6031, 0.5322], ["O", 0.4523, 0.605, 0.325], ["O", 0.7974, 0.5039, 0.7315], ["Ta", 0.6306, 0.2729, 0.822], ["O", 0.294, 0.1711, 0.589], ["O", 0.0507, 0.6987, 0.7554], ["Ta", 0.2746, 0.3104, 0.5535], ["O", 0.6372, 0.1603, 0.4201], ["O", 0.7696, 0.098, 0.3169], ["O", 0.2286, 0.1217, 0.7199], ["O", 0.0834, 0.1722, 0.6556], ["O", 0.0838, 0.1962, 0.5318], ["Ta", 0.872, 0.6265, 0.791], ["Ta", 0.3545, 0.6681, 0.4806], ["O", 0.138, 0.5946, 0.3762], ["O", 0.4789, 0.4157, 0.3897], ["O", 0.7407, 0.0268, 0.7014], ["O", 0.7122, 0.6738, 0.4327], ["Ta", 0.1918, 0.1937, 0.2897], ["O", 0.0057, 0.5935, 0.6573], ["O", 0.2827, 0.7043, 0.637], ["O", 0.3394, 0.3156, 0.4855], ["O", 0.4117, 0.3608, 0.2801], ["O", 0.5077, 0.0882, 0.3318], ["Ta", 0.6515, 0.5877, 0.5889], ["O", 0.6951, 0.5476, 0.2212], ["Ta", 0.1622, 0.6866, 0.3137], ["Ta", 0.4894, 0.0489, 0.4639], ["O", 0.7467, 0.5607, 0.6396], ["O", 0.5116, 0.1272, 0.5282], ["O", 0.9658, 0.913, 0.3759], ["O", 0.2273, 0.417, 0.6099], ["O", 0.7116, 0.4761, 0.8256], ["O", 0.9174, 0.9032, 0.7003], ["O", 0.1354, 0.1413, 0.433], ["Ta", 0.8559, 0.9884, 0.347], ["O", 0.9939, 0.6567, 0.289], ["O", 0.3369, 0.7705, 0.7383], ["O", 0.9184, 0.317, 0.4771], ["O", 0.8224, 0.0466, 0.5024], ["O", 0.4908, 0.2918, 0.6706], ["O", 0.9906, 0.2549, 0.7403], ["Ta", 0.7127, 0.2092, 0.3496], ["Ta", 0.8696, 0.9587, 0.5592], ["Ta", 0.3394, 0.5027, 0.2676], ["O", 0.7144, 0.5874, 0.3314], ["Hf", 0.7897, 0.5191, 0.2772], ["O", 0.3331, 0.5172, 0.5295], ["Ta", 0.8293, 0.4485, 0.6676], ["O", 0.5354, 0.0577, 0.6304], ["O", 0.4846, 0.4866, 0.7645], ["O", 0.1809, 0.3172, 0.2429], ["O", 0.4738, 0.2507, 0.7838], ["Ta", 0.9775, 0.1847, 0.4677], ["O", 0.7448, 0.2577, 0.7074], ["O", 0.8108, 0.7558, 0.7828], ["Ta", 0.7258, 0.1381, 0.6445], ["O", 0.0644, 0.8174, 0.4502], ["Ta", 0.1421, 0.9744, 0.4083], ["O", 0.9167, 0.4323, 0.2323], ["O", 0.2522, 0.1061, 0.3487], ["O", 0.8028, 0.0635, 0.5998], ["O", 0.2928, 0.3954, 0.709], ["Ta", 0.3579, 0.6224, 0.5975], ["O", 0.1764, 0.887, 0.6715], ["O", 0.9731, 0.6722, 0.8545], ["O", 0.5059, 0.4055, 0.571], ["O", 0.168, 0.5275, 0.7105], ["O", 0.2739, 0.091, 0.2542], ["O", 0.9962, 0.0592, 0.2928], ["Ta", 0.2959, 0.3543, 0.4172], ["O", 0.7128, 0.3104, 0.6122], ["Ta", 0.3935, 0.2946, 0.7269], ["O", 0.3349, 0.0494, 0.4397], ["O", 0.7983, 0.0087, 0.7953], ["O", 0.2002, 0.8645, 0.3559], ["O", 0.1378, 0.3783, 0.4358], ["O", 0.3067, 0.8445, 0.2749], ["O", 0.8871, 0.1037, 0.4035], ["Ta", 0.7972, 0.1737, 0.7658], ["Ta", 0.0088, 0.4759, 0.4304], ["Ta", 0.1785, 0.7239, 0.6996], ["O", 0.5771, 0.7502, 0.7351], ["O", 0.1691, 0.6144, 0.4773], ["Ta", 0.0951, 0.3385, 0.6803], ["O", 0.0092, 0.9523, 0.6001], ["O", 0.3125, 0.5698, 0.8176], ["O", 0.9337, 0.3278, 0.6466], ["O", 0.1998, 0.5657, 0.2738], ["O", 0.4065, 0.5761, 0.4293], ["O", 0.4478, 0.8614, 0.4541], ["O", 0.8968, 0.552, 0.4477], ["Ta", 0.5897, 0.6123, 0.3712], ["Ta", 0.8631, 0.7012, 0.4722], ["Hf", 0.497, 0.2066, 0.5988], ["O", 0.4274, 0.7639, 0.5452], ["O", 0.5107, 0.6209, 0.6269], ["O", 0.2195, 0.3189, 0.3462], ["O", 0.6081, 0.1046, 0.7902], ["O", 0.6901, 0.8219, 0.3534], ["Ta", 0.0887, 0.0007, 0.6674], ["O", 0.8845, 0.3602, 0.3757], ["O", 0.5747, 0.2112, 0.8871], ["H", 0.6235, 0.5735, 0.2154], ["H", 0.0161, 0.467, 0.2391], ["H", 0.8763, 0.3344, 0.2237], ["H", 0.4502, 0.3458, 0.2492], ["H", 0.0735, 0.731, 0.8548], ["H", 0.5546, 0.5067, 0.7904], ["H", 0.5411, 0.2021, 0.922], ["H", 0.2555, 0.6064, 0.8305]]}, "structure_after_r2scan": {"lattice_angstrom": [[11.0, 0.0, 0.0], [-5.5, 9.526, 0.0], [0.0, 0.0, 26.177]], "sites_fractional": [["Mo", 0.1175, 0.6917, 0.0515], ["S", 0.7865, 0.3596, 0.9925], ["S", 0.7839, 0.3581, 0.1112], ["Mo", 0.2834, 0.0243, 0.0516], ["S", 0.9509, 0.6917, 0.9918], ["S", 0.9508, 0.6919, 0.1114], ["Mo", 0.118, 0.1919, 0.0515], ["S", 0.7853, 0.8594, 0.9914], ["S", 0.7835, 0.8579, 0.1108], ["Mo", 0.2852, 0.5257, 0.0512], ["S", 0.9516, 0.1924, 0.9919], ["S", 0.9513, 0.1911, 0.1114], ["Mo", 0.4511, 0.8589, 0.0509], ["S", 0.1175, 0.525, 0.9919], ["S", 0.1197, 0.5259, 0.1112], ["Mo", 0.4508, 0.3591, 0.0509], ["S", 0.1173, 0.0248, 0.9918], ["S", 0.1175, 0.0249, 0.1113], ["Mo", 0.6174, 0.6924, 0.0505], ["S", 0.2839, 0.3584, 0.9915], ["S", 0.2851, 0.3589, 0.111], ["Mo", 0.7846, 0.0254, 0.0513], ["S", 0.4506, 0.6923, 0.991], ["S", 0.4517, 0.6933, 0.1104], ["Mo", 0.6183, 0.1918, 0.0515], ["S", 0.2832, 0.858, 0.9916], ["S", 0.2847, 0.8583, 0.1111], ["Mo", 0.7845, 0.5257, 0.0516], ["S", 0.4501, 0.1909, 0.9924], ["S", 0.451, 0.1924, 0.1109], ["Mo", 0.9509, 0.8583, 0.0515], ["S", 0.6183, 0.5252, 0.9911], ["S", 0.6163, 0.5261, 0.1098], ["Mo", 0.952, 0.3586, 0.0519], ["S", 0.6185, 0.0259, 0.9915], ["S", 0.6176, 0.0248, 0.111], ["Hf", 0.4248, 0.612, 0.7276], ["Ta", 0.3271, 0.9969, 0.3123], ["O", 0.4318, 0.558, 0.2141], ["Ta", 0.8198, 0.8961, 0.7444], ["O", 0.8817, 0.8483, 0.5044], ["O", 0.7206, 0.3194, 0.3019], ["O", 0.7317, 0.7811, 0.5911], ["O", 0.8642, 0.3397, 0.8116], ["O", 0.7481, 0.584, 0.5369], ["O", 0.4434, 0.5841, 0.3255], ["O", 0.8307, 0.5138, 0.7317], ["Ta", 0.6674, 0.2959, 0.825], ["O", 0.295, 0.1502, 0.6008], ["O", 0.0957, 0.6995, 0.7476], ["Ta", 0.28, 0.2913, 0.5578], ["O", 0.6335, 0.1447, 0.4239], ["O", 0.7623, 0.0777, 0.3252], ["O", 0.2555, 0.117, 0.7187], ["O", 0.0895, 0.1654, 0.6587], ["O", 0.0864, 0.169, 0.5358], ["Ta", 0.9239, 0.6396, 0.7892], ["Ta", 0.3636, 0.648, 0.4829], ["O", 0.1403, 0.5765, 0.38], ["O", 0.4715, 0.3912, 0.3901], ["O", 0.784, 0.0431, 0.7054], ["O", 0.7076, 0.637, 0.4321], ["Ta", 0.1808, 0.1725, 0.2933], ["O", 0.0202, 0.5907, 0.6547], ["O", 0.2697, 0.7104, 0.6127], ["O", 0.3435, 0.301, 0.4895], ["O", 0.4015, 0.34, 0.2813], ["O", 0.5087, 0.0912, 0.3346], ["Ta", 0.6447, 0.5802, 0.5972], ["O", 0.6916, 0.5245, 0.2185], ["Ta", 0.1605, 0.6685, 0.3182], ["Ta", 0.4894, 0.0349, 0.469], ["O", 0.7484, 0.5467, 0.6423], ["O", 0.5123, 0.1155, 0.5332], ["O", 0.961, 0.892, 0.3817], ["O", 0.2334, 0.3906, 0.6117], ["O", 0.7557, 0.4992, 0.8245], ["O", 0.9591, 0.9099, 0.6964], ["O", 0.1369, 0.1226, 0.4375], ["Ta", 0.8493, 0.9676, 0.3538], ["O", 0.9906, 0.6412, 0.2962], ["O", 0.3841, 0.779, 0.7156], ["O", 0.9329, 0.31, 0.4856], ["O", 0.8239, 0.0379, 0.5077], ["O", 0.5155, 0.2871, 0.6737], ["O", 0.0237, 0.2894, 0.7457], ["Ta", 0.7146, 0.1997, 0.3541], ["Ta", 0.8759, 0.9471, 0.5632], ["Ta", 0.3283, 0.4815, 0.2679], ["O", 0.7024, 0.5678, 0.3286], ["Hf", 0.7907, 0.5079, 0.276], ["O", 0.3002, 0.4855, 0.5316], ["Ta", 0.846, 0.4469, 0.6681], ["O", 0.5532, 0.0513, 0.6371], ["O", 0.5382, 0.502, 0.7477], ["O", 0.1677, 0.2945, 0.2465], ["O", 0.5038, 0.266, 0.7891], ["Ta", 0.9819, 0.1705, 0.4735], ["O", 0.7653, 0.2604, 0.7107], ["O", 0.8751, 0.7786, 0.7836], ["Ta", 0.7486, 0.1391, 0.6481], ["O", 0.0554, 0.8053, 0.4603], ["Ta", 0.1374, 0.9498, 0.4135], ["O", 0.9253, 0.4558, 0.2226], ["O", 0.2456, 0.0893, 0.3536], ["O", 0.8183, 0.0606, 0.6031], ["O", 0.3075, 0.381, 0.713], ["Ta", 0.3453, 0.5993, 0.5991], ["O", 0.2158, 0.8963, 0.6629], ["O", 0.0331, 0.6799, 0.8501], ["O", 0.4933, 0.3969, 0.5783], ["O", 0.2283, 0.5436, 0.6855], ["O", 0.2614, 0.0665, 0.2591], ["O", 0.986, 0.0367, 0.2986], ["Ta", 0.2913, 0.3267, 0.4198], ["O", 0.7248, 0.3006, 0.6138], ["Ta", 0.4179, 0.2915, 0.7291], ["O", 0.3326, 0.0298, 0.4441], ["O", 0.849, 0.0284, 0.7962], ["O", 0.197, 0.8478, 0.3623], ["O", 0.1415, 0.3616, 0.4381], ["O", 0.3104, 0.8302, 0.2837], ["O", 0.8904, 0.086, 0.4098], ["Ta", 0.8247, 0.1817, 0.7693], ["Ta", 0.0157, 0.4629, 0.4369], ["Ta", 0.2104, 0.7299, 0.6869], ["O", 0.6375, 0.7684, 0.7352], ["O", 0.1794, 0.6059, 0.4794], ["Ta", 0.1157, 0.3366, 0.6825], ["O", 0.0261, 0.9439, 0.5964], ["O", 0.3546, 0.5825, 0.7964], ["O", 0.9512, 0.3263, 0.6489], ["O", 0.1895, 0.5471, 0.2752], ["O", 0.4126, 0.5592, 0.4314], ["O", 0.4506, 0.848, 0.4637], ["O", 0.9021, 0.5367, 0.4563], ["Ta", 0.5814, 0.5896, 0.3712], ["Ta", 0.8496, 0.6748, 0.477], ["Hf", 0.5083, 0.189, 0.6049], ["O", 0.469, 0.7226, 0.5464], ["O", 0.4961, 0.6101, 0.6394], ["O", 0.2109, 0.2984, 0.3491], ["O", 0.6423, 0.1191, 0.7972], ["O", 0.6815, 0.8011, 0.3614], ["Ta", 0.1302, 0.0133, 0.6594], ["O", 0.885, 0.342, 0.3842], ["O", 0.6229, 0.2486, 0.8927], ["H", 0.6182, 0.5469, 0.2118], ["H", 0.0176, 0.4718, 0.2333], ["H", 0.8907, 0.3864, 0.1956], ["H", 0.4389, 0.3222, 0.2506], ["H", 0.1339, 0.7305, 0.8513], ["H", 0.6112, 0.5344, 0.7733], ["H", 0.5484, 0.2231, 0.9175], ["H", 0.2843, 0.5941, 0.8137]]}, "definitions": "The barrier for holes is the channel's valence edge less the insulator's, and that for electrons is the insulator's conduction edge less the channel's. By our own rule, the glass's valence edge passes over one filled level for every 20 anions, which in oxides usually puts it 0.2 to 0.7 eV under the highest, and with nitrogen can put it further. Its conduction edge passes over up to as many empty levels that are spread over fewer than ten atoms.", "run_times": ["r²SCAN and HSE06 on the channel in our DFT code, 2 runs (3 to 12 atoms): 8 to 30 s each on 16 vCPUs (AMD EPYC, Intel Xeon).", "melt, quench and vibrations of the glass with PET-MAD, 6 runs (100 atoms): 1,590 to 1,985 s each on 4 vCPUs (AMD EPYC).", "r²SCAN relaxation of the glass in our DFT code, 6 runs (100 atoms): 165 to 435 s each on 16 vCPUs (AMD EPYC, Intel Xeon).", "levels of the glass in our DFT code, once with HSE06 and twice with dielectric-dependent PBE0, 6 runs (100 atoms): 236 to 501 s each on 16 vCPUs (AMD EPYC).", "melt and quench of the film with PET-MAD, 16 runs (119 atoms): 1,357 to 2,271 s each on 4 vCPUs (AMD EPYC, Intel Xeon).", "relaxation of the sheet on the film with PET-MAD and D3, 16 runs (155 atoms): 177 to 1,495 s each on 4 vCPUs (AMD EPYC, Intel Xeon).", "r²SCAN+rVV10 relaxation of the stack in our DFT code, 16 runs (155 atoms): 76 to 214 s each on 16 vCPUs (AMD EPYC, Intel Xeon)."]}